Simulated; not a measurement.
{"material": "amorphous SiO₂/largely crystalline HfO₂ with an oxide layer of 75% Pb and 25% Ce", "family": "dipole layers between amorphous silica and largely crystalline hafnia", "design": {"dopant": "Pb", "codopant": "Ce", "share": 25}, "added_cations_1e14_per_cm2": {"Ce": 1.81, "Pb": 5.44}, "method": "Learned potentials made this structure. NEP89 quenched the two films, and PET-MAD relaxed them, and then, with every mass set to 25 u, melted the middle of the stack at 5000 K, held it at 3200 K for 4.5 ps, cooled it to 1400 K in 9 ps and then to 100 K, and relaxed it. r²SCAN at 500 eV (PAW, Γ point, dipole correction) then relaxed it for up to 12 steps, towards 0.12 eV/Å. Atoms tagged 0 stayed where the potentials put them, and those tagged 2 moved as one body. The undoped stacks' and crystalline oxides' values were calculated beforehand in the DFT code, with the same PAW files. A threshold shift is the vacuum step of a blank, which is the same stack with a layer of HfO₂, less this stack's.", "check_against_measurements": "This method missed its check: for six elements, differences between mean shifts were 0.32 V off, where 0.25 was allowed and predicting no change gives 0.44. That supports a large change's direction, and not its size. The other quantities are unchecked. No measured shift was compared for Ce. No measured shift was compared for Pb.", "limits": "There is no silicon channel, gate metal or fixed charge, and the layer was put at the interface by hand. The potentials have no explicit long-range electrostatics. PET-MAD's energies favour large dipoles more than r²SCAN's do, so it probably exaggerates differences between layers. The slab's free faces can set its gap. The melt's height is fixed by an assumed volume for each oxide, which the added thickness mostly repeats.", "note": "This is one small glass. Its step scatters from glass to glass by 0.6 to 1.2 V, depending on the layer, so only the mean of many is a prediction. A state's shares are as the DFT code divides it among the atoms, and another division would give other shares.", "zero_of_the_shifts": "The blank only adds HfO₂ to HfO₂, which should shift nothing, yet its vacuum step lies 0.26 ± 0.05 V from that of the stack with no layer, for an unknown cause. So the zero of these shifts is unsure by about that much, and those from the blank were mostly more negative than the measured ones.", "threshold_shift_of_all_cells_V": {"mean": -0.707, "standard_error": 0.065, "cells": 122, "mean_from_the_stack_with_no_layer": -0.448}, "r2SCAN": {"vacuum_step_hafnia_less_silica_eV": -1.433, "slab_gap_eV": 0.74, "highest_filled_state_shares": {"Si": 0.0, "O": 0.7, "Hf": 0.05, "Pb": 0.23, "Ce": 0.02}, "lowest_empty_state_shares": {"Si": 0.0, "O": 0.03, "Hf": 0.0, "Pb": 0.0, "Ce": 0.97}, "threshold_shift_V": 0.04, "largest_force_left_eV_per_angstrom": 0.104, "dopants": {"Ce": {"effective_coordination_number": 3.81, "oxygen_bond_angstrom": 2.116, "share_of_its_oxygens_on_Si": 0.38, "share_of_its_oxygens_on_Hf": 0.38}, "Pb": {"effective_coordination_number": 3.63, "oxygen_bond_angstrom": 2.309, "share_of_its_oxygens_on_Si": 0.29, "share_of_its_oxygens_on_Hf": 0.62}}, "Si_O_Si_bridges": 44, "oxygens_on_one_Si": 8, "O_O_bonds": 0}, "structure_from_the_learned_potentials": {"cell_angstrom": [10.5, 10.5, 30.0], "elements": "Si O O O O O O O O O Si Si O Si O O O O O Si O O Si Si Si O O Si O O O O O Si Si Si Si O O O Si O Si O O Si O Si O O O O O O O Si Si O O Si O Si Si O O Si O O O O O Si Hf Hf O Hf Hf O O O Hf O Hf O O O O O O O O O O O Hf Hf O O O O O O O O O O O Hf O O O Hf O Hf Hf O Hf O O Hf O Hf Hf O O Hf O O Hf O O Hf Hf O Hf O O O Hf O Hf O O Hf O O Pb Ce O O Pb Pb O Pb Pb O Ce Pb O O O O", "tags": "010010000000111110100001100110100011110101010110101010110010011000011110111212122212222222211122112221121221121212111212122211122111212111121221111111111111111111", "positions_angstrom": [[1.001, 0.464, 6.424], [0.439, 9.375, 10.376], [0.733, 9.462, 5.798], [10.414, 1.648, 6.083], [1.977, 6.062, 12.027], [9.079, 9.995, 8.762], [3.467, 5.588, 7.637], [7.79, 6.24, 5.436], [2.524, 7.428, 5.811], [0.857, 7.606, 7.749], [3.625, 1.691, 6.888], [9.263, 5.832, 6.019], [9.784, 1.886, 12.644], [4.481, 8.895, 13.802], [6.369, 0.958, 12.126], [5.835, 3.572, 12.1], [8.604, 7.24, 10.255], [1.061, 4.887, 7.986], [1.068, 0.358, 14.431], [0.24, 6.236, 8.379], [2.949, 3.075, 7.375], [9.174, 3.035, 8.116], [0.988, 7.881, 6.147], [7.406, 6.217, 10.468], [6.569, 4.691, 13.055], [4.939, 6.402, 5.488], [7.831, 2.153, 6.058], [1.904, 10.337, 13.154], [0.458, 6.035, 10.014], [4.55, 7.909, 7.568], [5.02, 2.053, 10.138], [6.599, 3.22, 8.116], [0.977, 0.293, 8.03], [2.572, 4.368, 8.249], [0.479, 2.024, 11.539], [0.036, 0.008, 9.335], [1.476, 5.031, 10.848], [7.372, 9.446, 10.749], [10.41, 6.859, 5.426], [3.518, 10.186, 13.404], [3.802, 6.824, 6.603], [7.647, 2.437, 10.397], [9.294, 2.764, 6.492], [7.856, 4.852, 9.717], [5.089, 1.95, 6.22], [6.033, 9.94, 11.554], [2.678, 4.442, 9.878], [7.906, 3.385, 9.093], [5.649, 5.326, 14.188], [3.947, 0.714, 8.121], [1.686, 1.002, 12.013], [9.305, 6.053, 7.643], [10.482, 1.471, 10.1], [6.349, 5.993, 7.598], [7.73, 3.819, 13.868], [6.229, 2.317, 11.19], [7.565, 9.588, 9.092], [6.233, 4.165, 5.661], [1.512, 8.724, 12.813], [6.339, 5.727, 5.992], [6.504, 0.295, 8.866], [4.989, 0.64, 9.333], [2.145, 7.227, 13.164], [2.498, 0.951, 5.976], [7.126, 8.416, 8.073], [6.422, 2.822, 6.529], [9.533, 4.225, 5.767], [0.836, 3.641, 11.454], [5.997, 6.901, 9.878], [7.176, 5.83, 12.052], [4.772, 10.006, 10.508], [5.906, 7.376, 8.303], [1.638, 8.296, 20.391], [8.784, 2.894, 20.423], [7.089, 9.541, 20.938], [8.79, 7.055, 24.145], [5.468, 8.289, 20.37], [1.787, 8.309, 22.56], [3.556, 9.017, 20.782], [1.79, 0.334, 22.755], [3.539, 9.721, 23.044], [5.289, 8.309, 22.562], [1.796, 5.52, 16.079], [0.042, 5.905, 24.568], [3.539, 3.098, 24.515], [8.79, 5.582, 22.759], [0.039, 8.345, 24.517], [5.288, 3.058, 22.559], [7.035, 3.097, 24.515], [7.039, 8.347, 24.52], [3.541, 0.658, 24.569], [3.54, 5.612, 17.026], [3.515, 4.212, 20.876], [0.051, 1.725, 20.647], [3.54, 4.47, 23.044], [0.039, 9.72, 23.047], [7.319, 0.346, 16.753], [5.775, 8.977, 12.794], [0.04, 3.097, 24.513], [7.038, 0.658, 24.574], [1.79, 3.06, 22.559], [6.982, 4.23, 20.871], [1.348, 9.335, 18.788], [3.54, 5.907, 24.571], [1.902, 3.732, 15.456], [8.788, 8.309, 22.562], [5.291, 0.334, 22.755], [6.866, 5.347, 19.13], [1.451, 6.67, 14.514], [5.288, 5.584, 22.756], [7.045, 1.711, 20.619], [7.039, 9.72, 23.049], [7.362, 7.069, 20.042], [1.791, 7.054, 24.142], [5.254, 2.686, 20.388], [5.016, 6.55, 19.518], [7.062, 0.435, 18.904], [8.788, 0.333, 22.76], [5.247, 4.08, 18.861], [5.29, 1.805, 24.143], [5.746, 9.337, 18.767], [8.789, 1.805, 24.144], [5.289, 7.055, 24.145], [7.038, 5.908, 24.569], [10.316, 0.354, 16.907], [0.209, 5.41, 19.227], [8.824, 4.538, 19.071], [0.04, 0.658, 24.57], [1.79, 1.807, 24.142], [8.798, 9.455, 18.783], [0.12, 4.229, 20.909], [10.49, 0.379, 19.039], [7.038, 4.471, 23.044], [9.661, 3.045, 15.707], [0.04, 4.47, 23.043], [8.797, 1.622, 18.838], [3.507, 1.643, 20.495], [3.707, 7.515, 13.475], [8.784, 8.369, 20.493], [1.792, 5.585, 22.752], [3.546, 5.261, 19.083], [3.535, 8.348, 24.514], [8.788, 3.059, 22.56], [1.816, 2.736, 20.39], [5.458, 1.546, 18.637], [1.787, 4.12, 18.824], [9.553, 8.441, 11.763], [1.414, 1.738, 16.197], [0.18, 5.796, 17.204], [10.287, 7.063, 20.264], [8.742, 5.306, 15.693], [8.841, 9.26, 16.533], [2.099, 6.59, 19.49], [5.433, 0.771, 15.418], [3.591, 0.094, 18.489], [3.418, 1.181, 16.308], [8.736, 1.918, 14.428], [5.209, 4.236, 16.063], [10.491, 9.575, 20.928], [4.987, 9.14, 15.296], [1.538, 1.592, 18.556], [7.01, 5.3, 17.099]]}, "structure_after_r2SCAN": {"cell_angstrom": [10.5, 10.5, 30.0], "elements": "Si O O O O O O O O O Si Si O Si O O O O O Si O O Si Si Si O O Si O O O O O Si Si Si Si O O O Si O Si O O Si O Si O O O O O O O Si Si O O Si O Si Si O O Si O O O O O Si Hf Hf O Hf Hf O O O Hf O Hf O O O O O O O O O O O Hf Hf O O O O O O O O O O O Hf O O O Hf O Hf Hf O Hf O O Hf O Hf Hf O O Hf O O Hf O O Hf Hf O Hf O O O Hf O Hf O O Hf O O Pb Ce O O Pb Pb O Pb Pb O Ce Pb O O O O", "tags": "010010000000111110100001100110100011110101010110101010110010011000011110111212122212222222211122112221121221121212111212122211122111212111121221111111111111111111", "positions_angstrom": [[1.001, 0.464, 6.424], [0.458, 9.358, 10.356], [0.733, 9.462, 5.798], [10.414, 1.648, 6.083], [2.012, 6.03, 12.001], [9.079, 9.995, 8.762], [3.467, 5.588, 7.637], [7.79, 6.24, 5.436], [2.524, 7.428, 5.811], [0.857, 7.606, 7.749], [3.625, 1.691, 6.888], [9.263, 5.832, 6.019], [9.841, 1.833, 12.672], [4.545, 8.848, 13.77], [6.378, 0.937, 12.114], [5.873, 3.56, 12.102], [8.635, 7.239, 10.243], [1.061, 4.887, 7.986], [1.177, 0.292, 14.394], [0.24, 6.236, 8.379], [2.949, 3.075, 7.375], [9.174, 3.035, 8.116], [0.988, 7.881, 6.147], [7.432, 6.218, 10.455], [6.614, 4.69, 13.03], [4.939, 6.402, 5.488], [7.831, 2.153, 6.058], [1.989, 10.298, 13.097], [0.464, 6.019, 10.015], [4.55, 7.909, 7.568], [5.02, 2.041, 10.147], [6.599, 3.22, 8.116], [0.977, 0.293, 8.03], [2.572, 4.368, 8.249], [0.516, 1.996, 11.54], [0.037, -0.001, 9.33], [1.484, 5.006, 10.838], [7.391, 9.435, 10.739], [10.41, 6.859, 5.426], [3.601, 10.14, 13.333], [3.802, 6.824, 6.603], [7.657, 2.43, 10.394], [9.294, 2.764, 6.492], [7.87, 4.855, 9.702], [5.089, 1.95, 6.22], [6.048, 9.924, 11.537], [2.684, 4.42, 9.872], [7.906, 3.385, 9.093], [5.697, 5.34, 14.151], [3.947, 0.714, 8.121], [1.742, 0.982, 11.981], [9.305, 6.053, 7.643], [10.484, 1.449, 10.114], [6.349, 5.993, 7.598], [7.773, 3.806, 13.854], [6.24, 2.301, 11.187], [7.565, 9.588, 9.092], [6.233, 4.165, 5.661], [1.573, 8.694, 12.751], [6.339, 5.727, 5.992], [6.504, 0.295, 8.866], [4.988, 0.633, 9.333], [2.205, 7.204, 13.116], [2.498, 0.951, 5.976], [7.126, 8.416, 8.073], [6.422, 2.822, 6.529], [9.533, 4.225, 5.767], [0.846, 3.616, 11.454], [6.017, 6.902, 9.881], [7.238, 5.819, 12.038], [4.783, 9.982, 10.496], [5.906, 7.376, 8.303], [1.839, 8.191, 20.25], [8.985, 2.798, 20.296], [7.296, 9.451, 20.803], [8.996, 6.936, 24.013], [5.674, 8.198, 20.227], [1.992, 8.191, 22.428], [3.758, 8.915, 20.635], [1.995, 0.216, 22.623], [3.745, 9.603, 22.912], [5.495, 8.191, 22.43], [1.97, 5.453, 15.981], [0.248, 5.787, 24.436], [3.745, 2.98, 24.384], [8.995, 5.464, 22.627], [0.245, 8.226, 24.385], [5.493, 2.94, 22.427], [7.241, 2.979, 24.383], [7.244, 8.229, 24.388], [3.746, 0.54, 24.437], [3.728, 5.507, 16.909], [3.717, 4.098, 20.742], [0.255, 1.619, 20.529], [3.745, 4.351, 22.912], [0.245, 9.601, 22.915], [7.55, 0.319, 16.597], [5.844, 8.937, 12.769], [0.246, 2.978, 24.381], [7.244, 0.539, 24.442], [1.995, 2.941, 22.427], [7.18, 4.119, 20.749], [1.541, 9.221, 18.645], [3.746, 5.789, 24.439], [2.012, 3.685, 15.319], [8.994, 8.191, 22.43], [5.497, 0.215, 22.623], [7.062, 5.264, 19.036], [1.531, 6.657, 14.479], [5.494, 5.465, 22.624], [7.246, 1.605, 20.487], [7.244, 9.602, 22.917], [7.551, 6.977, 19.948], [1.996, 6.936, 24.01], [5.456, 2.578, 20.256], [5.209, 6.444, 19.41], [7.269, 0.341, 18.774], [8.994, 0.215, 22.628], [5.459, 3.983, 18.73], [5.496, 1.686, 24.011], [5.971, 9.226, 18.617], [8.995, 1.687, 24.012], [5.494, 6.936, 24.013], [7.243, 5.79, 24.437], [10.49, 0.314, 16.811], [0.413, 5.301, 19.115], [9.02, 4.447, 18.966], [0.246, 0.539, 24.438], [1.996, 1.688, 24.01], [8.998, 9.346, 18.635], [0.332, 4.12, 20.782], [10.689, 0.272, 18.933], [7.244, 4.352, 22.912], [9.74, 3.072, 15.673], [0.246, 4.352, 22.911], [9.004, 1.53, 18.717], [3.715, 1.531, 20.37], [3.77, 7.478, 13.415], [8.983, 8.273, 20.363], [1.998, 5.466, 22.62], [3.746, 5.156, 18.961], [3.741, 8.23, 24.382], [8.994, 2.94, 22.428], [2.024, 2.625, 20.268], [5.657, 1.434, 18.501], [1.986, 4.005, 18.688], [9.579, 8.442, 11.741], [1.592, 1.682, 16.116], [0.349, 5.698, 17.096], [10.482, 6.97, 20.113], [8.925, 5.354, 15.6], [9.063, 9.215, 16.366], [2.297, 6.472, 19.378], [5.578, 0.715, 15.326], [3.792, -0.033, 18.346], [3.602, 1.152, 16.205], [8.767, 1.953, 14.443], [5.428, 4.177, 16.007], [10.69, 9.475, 20.794], [5.047, 9.097, 15.262], [1.755, 1.466, 18.447], [7.216, 5.298, 17.007]]}, "run_times": ["melt and quench of 2 cells with the learned potential PET-MAD, 64 runs (162 atoms): 2,190 to 7,304 s each on 4 vCPUs (AMD EPYC, Intel Xeon).", "r²SCAN relaxation, 128 runs (162 atoms): 320 to 14,587 s each on 16 vCPUs (AMD EPYC, Intel Xeon).", "HSE06 single point, 3 runs (162 atoms): 591 to 923 s each on 16 vCPUs (AMD EPYC)."]}